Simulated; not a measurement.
{"formula": "SrIrZn3", "space_group": "P4/nmm", "property": "relaxed structure and formation energy", "method": {"name": "r²SCAN", "program": "dft", "known_error": "On alloys and other crystals with few anions or none in our tests, it missed measured formation enthalpies by 0.05 eV per atom and volumes by 1.5% on average. Its competing phases and elements may have used one too. Put on one zero, their energies agreed within 0.13 meV per atom in nine of ten, but about one magnetic run in fifty ended in another state."}, "notes": ["A learned potential took the relaxation's first steps, and DFT finished it. No distortion of lower symmetry was looked for, except any that an order of spins or orbitals brings, so the crystal may be unstable against one.", "The values with spin–orbit coupling rest on a further run, with no atom moved. All the others leave it out.", "The hull is built from a list of measured and predicted phases of these elements, in the same method. Most of those were relaxed by a learned potential and then loosely by DFT, which in a few left the potential's cell as it was.", "In our tests the cohesive energies of 22 transition metals missed by 0.4 eV per atom on average, and a compound carries its elements' errors in proportion.", "The states at the Fermi level are averaged over about 0.1 eV.", "A label such as Zn1 counts that element's sites, in the structure's order.", "The formation energy is relative to fcc Sr (ferromagnetic in r²SCAN, unlike the real metal; the moments lower it by about 8 meV per atom), fcc Ir and hcp Zn.", "Our list of phases has no other structure of this formula, so none was compared."], "values": {"formation_energy_eV_per_atom": -0.38, "energy_above_hull_meV_per_atom": 0, "cohesive_energy_eV_per_atom": 3.05, "band_gap_eV": 0.0, "states_at_fermi_level_per_eV_per_atom": 0.44, "unenhanced_sommerfeld_coefficient_mJ_per_K2_per_mol_of_atoms": 1.04, "density_g_per_cm3": 7.63, "volume_Å3_per_atom": 20.72, "magnetic_order": "none", "formation_energy_with_spin_orbit_eV_per_atom": -0.376, "band_gap_with_spin_orbit_eV": 0.0, "states_at_fermi_level_with_spin_orbit_per_eV_per_atom": 0.42, "dimensions_of_bonding": 3, "is_polar": false, "nearest_neighbours_Å": {"Ir–Zn": 2.45, "Sr–Zn": 3.32}, "neighbours": {"Sr": "12 Zn (4 at 3.32 and 8 at 3.39 Å) and 4 Ir at 3.58 Å", "Ir": "6 Zn (4 at 2.45, 1 at 2.46 and 1 at 2.57 Å) and 4 Sr at 3.58 Å", "Zn1": "2 Ir at 2.46 and 2.57 Å, 4 Zn at 2.81 Å and 4 Sr at 3.32 Å", "Zn2": "2 Ir at 2.45 Å (180° apart), 2 Zn at 2.81 Å and 4 Sr at 3.39 Å [4 more Zn at 3.21 Å]"}, "lowest_mixture_of_other_formulas": [{"formula": "SrIrZn2", "space_group": "Cmcm", "share_of_atoms": 0.4, "formation_energy_eV_per_atom": -0.351, "structure_is_from": "Alexandria"}, {"formula": "SrZn5", "space_group": "Pnma", "share_of_atoms": 0.3, "formation_energy_eV_per_atom": -0.26, "structure_is_from": "the Materials Project"}, {"formula": "SrIr2Zn3", "space_group": "P6/mmm", "share_of_atoms": 0.3, "formation_energy_eV_per_atom": -0.383, "structure_is_by_analogy": true}], "energy_above_that_mixture_meV_per_atom": -47}, "structure": {"origin_choice": 2, "cell": {"a": 6.415, "c": 5.037}, "sites": [["Sr", "2a", 0.75, 0.25, 0], ["Ir", "2c", 0.25, 0.25, 0.3167], ["Zn", "2c", 0.25, 0.25, 0.8278], ["Zn", "4e", 0, 0, 0.5]], "relaxed_in": "r²SCAN", "before_relaxation": {"source": "a calculated one from the Open Quantum Materials Database", "space_group": "P4/nmm", "origin_choice": 2, "cell": {"a": 6.463, "c": 5.076}, "sites": [["Sr", "2a", 0.75, 0.25, 0], ["Ir", "2c", 0.25, 0.25, 0.3121], ["Zn", "2c", 0.25, 0.25, 0.8239], ["Zn", "4e", 0, 0, 0.5]]}}, "notes_on_the_results": {"notes": ["The relaxed crystal is itself among the listed phases, one from OQMD.", "No lower state came from starting with parallel spins."]}, "run_times": {"relaxation_and_ground_state": ["The learned potential PET-MAD, first guess at the structure, which DFT may not use (10 atoms): 16 s on 4 vCPUs (AMD EPYC).", "r²SCAN single point, 5 runs (10 atoms): from 9 s (160 k-points, light settings) to 21 s (432 k-points) on 4 vCPUs (AMD EPYC), summing to 74 s.", "r²SCAN relaxation (10 atoms, 180 k-points, 6 steps): 21 s on 4 vCPUs (AMD EPYC).", "r²SCAN single point with band energies (10 atoms, 216 k-points, bands at 118 k-points): 12 s on 16 vCPUs (AMD EPYC).", "r²SCAN single point with density of states (10 atoms, 108 k-points, 864-point k-mesh for the density of states): 24 s on 4 vCPUs (AMD EPYC).", "r²SCAN+SOC single point with density of states (10 atoms, 108 k-points, 864-point k-mesh for the density of states): 21 s on 16 vCPUs (AMD EPYC).", "Together these used 18 vCPU-minutes."]}}